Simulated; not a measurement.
{"material": "amorphous Si₈₄B₁₆ oxynitride with 74% N", "nominal_atomic_percent": {"B": 6.66, "N": 43.19, "O": 15.17, "Si": 34.98}, "how_its_cells_were_made": "The learned potential PET-MAD-S 1.6 cooled 6 melts of about 102 atoms (starting temperature 4000 to 4300 K) at 110 to 120 K/ps, with its pressure corrected to DFT's, to 45% of their starting temperature, and then to 300 K in a few ps. VASP, in r²SCAN+rVV10 without spin, then relaxed each glass's atoms and volume at 0 K. Springs kept the hot anions from pairing. So fast a quench leaves more disorder than a real glass has, and the composition may really crystallise or unmix.", "caution": "Some of these results are doubtful; see the notes after them.", "cell": "Number 6 of 6. One cell's values scatter about the glass's.", "atoms_in_the_cell": {"B": 7, "N": 43, "O": 16, "Si": 35}, "structure": {"method": "A learned potential's quench, last relaxed in r²SCAN+rVV10 by our DFT code.", "cubic_cell_side_angstrom": 10.382, "positions_angstrom": {"B": [[9.02, 2.23, 6.77], [1.1, 4.69, 0.22], [3.71, 8.76, 4.41], [1.13, 5.46, 2.65], [7.88, 4.59, 1.34], [3.32, 5.28, 9.65], [6.75, 1.69, 5.33]], "N": [[5.11, 5.77, 4.05], [5.92, 6.94, 1.24], [7.45, 5.89, 9.15], [2.59, 8.59, 3.61], [4.77, 8.93, 5.12], [3.31, 0.82, 2.68], [0.93, 9.89, 1.99], [6.48, 9.5, 2.59], [5.44, 1.85, 6.05], [0.22, 5.26, 9.57], [3.77, 3.2, 7.81], [2.36, 5.7, 3.4], [9.62, 9.5, 6.81], [6.9, 4.42, 2.41], [4.8, 5.0, 9.61], [0.5, 7.94, 8.13], [3.85, 2.13, 0.17], [7.96, 1.39, 6.12], [8.18, 3.84, 0.12], [9.03, 8.58, 2.67], [10.35, 1.97, 6.56], [3.69, 3.21, 3.03], [0.24, 6.49, 3.14], [7.58, 6.86, 3.51], [6.18, 2.39, 8.86], [6.23, 9.88, 7.43], [2.77, 6.44, 9.03], [10.02, 9.92, 9.9], [6.92, 1.84, 3.86], [5.87, 1.63, 1.43], [0.8, 4.44, 1.65], [3.76, 4.31, 5.44], [5.37, 7.59, 8.98], [8.01, 8.33, 8.68], [2.01, 1.05, 8.28], [6.03, 4.68, 6.95], [2.48, 9.78, 0.09], [4.39, 0.71, 8.7], [8.66, 5.83, 1.27], [0.77, 7.51, 0.44], [6.05, 9.84, 10.31], [7.52, 9.36, 5.03], [8.45, 3.34, 7.63]], "O": [[8.64, 0.63, 1.82], [1.11, 7.48, 5.51], [8.39, 1.39, 9.55], [7.82, 4.08, 5.04], [4.09, 6.63, 6.68], [1.05, 2.31, 3.37], [9.11, 3.15, 2.91], [2.67, 1.88, 5.43], [9.77, 0.19, 4.28], [6.56, 7.4, 6.57], [4.11, 8.83, 1.67], [2.44, 4.44, 10.3], [0.08, 2.05, 0.82], [8.55, 5.94, 6.8], [1.63, 9.97, 6.15], [3.21, 8.81, 7.88]], "Si": [[9.54, 9.03, 8.48], [9.43, 0.91, 0.29], [2.74, 9.69, 2.04], [4.21, 2.08, 1.83], [5.64, 8.74, 1.3], [9.09, 6.88, 2.54], [4.93, 5.52, 5.83], [8.92, 5.37, 10.03], [9.88, 9.97, 2.79], [6.88, 0.78, 2.49], [7.55, 8.56, 3.54], [1.6, 7.2, 3.97], [2.59, 1.99, 3.67], [6.18, 8.91, 5.99], [6.3, 6.02, 2.81], [3.71, 4.75, 3.78], [5.93, 6.3, 9.99], [6.42, 8.98, 8.89], [8.79, 10.35, 5.6], [2.96, 10.04, 8.9], [0.91, 9.15, 0.41], [3.94, 2.81, 6.12], [5.67, 1.07, 7.58], [3.22, 2.07, 8.97], [5.37, 1.16, 10.2], [3.89, 7.35, 8.12], [7.66, 3.39, 3.57], [1.31, 1.1, 6.72], [7.63, 6.91, 7.75], [0.16, 2.98, 2.17], [7.86, 2.85, 9.16], [0.73, 8.65, 6.57], [1.07, 6.83, 9.35], [5.25, 3.93, 8.34], [7.75, 4.51, 6.61]]}}, "density": {"method": "The volume that VASP's r²SCAN+rVV10 gave after the learned potential's quench.", "known_error": "It was 4% from the measured density (root mean square) in 45 oxide glasses and dense films.", "g_per_cm3": 2.84}, "thermal_conductivity": {"method": "Calculated by the harmonic theory of Allen and Feldman, in r²SCAN+rVV10 without spin, by our plane-wave PAW DFT code. That relaxed the cell's atoms again at its volume, to 0.003 eV/Å, and found its force constants by perturbation theory, at 500 eV and Γ. They were interpolated to 4×4×4 wavevectors, with the long-ranged forces of the Born charges. A mode's diffusivity sums its couplings to the others by the heat flux, and we gave that sum's delta function a Gaussian's standard deviation of 1.8 meV, which is four spacings of the lower half of the modes. The modes have Bose–Einstein statistics, and the structure is frozen at every temperature. Anharmonicity, the long free paths of sound waves, any electrons' heat and a film's interfaces are left out.", "known_error": "It usually reads low, and it failed its check on films. For about 55 bulk oxide glasses at room temperature, it gave a median 0.8 of the measured value, and 0.65 to 1.1 for eight in ten. About a quarter of those were measured as diffusivities, which we multiplied by our own heat capacities. For 19 oxide and nitride films the median was 0.8 too, but that range was 0.5 to 1.6, and it predicted the changes between one laboratory's films no better than assuming none. In–Zn and In–Ga–Zn oxides read 0.45 to 0.75, and no oxide of Hf or Zr could be checked. Other temperatures are nearly unchecked, and the cold values can be much lower still, as Si₃N₄'s was at 100 K.", "cautions": ["Some of these results are doubtful; see the notes after them."], "at_300_k_w_per_m_k": 1.29, "along_x_y_and_z_at_300_k_w_per_m_k": [1.32, 1.16, 1.38], "by_temperature_w_per_m_k": {"100 K": 0.475, "150 K": 0.765, "200 K": 0.99, "250 K": 1.16, "300 K": 1.29, "400 K": 1.47, "500 K": 1.58, "600 K": 1.65}, "notes_on_the_results": {"cautions": ["In this cell, halving or doubling the Gaussian changes the value at 100 K by 15%."]}}, "dielectric_response": {"method": "Perturbation theory in r²SCAN+rVV10 by our DFT code, on a shifted 2×2×2 mesh, with the ions' part from the harmonic modes at Γ. One soft mode can dominate that part in a cell.", "known_error": "These weren't themselves checked against measurements. In 356 oxide cells both constants were a median 2% above those of a method in VASP, whose static constant erred by about 25% against measured oxides. That one was 1.6 to 1.8 times too high for five of nine films with much La or Zr, and only 0.4 to 0.6 of the four highest measured constants, those of Nb₂O₅, SrTa₂O₆, LaLuO₃ and a bismuth borate.", "electronic_dielectric_constant": 3.63, "static_dielectric_constant": 7.58, "mean_born_charges_e": {"B": 2.13, "N": -2.32, "O": -2.0, "Si": 3.34}}, "notes_on_the_results": {"caution": ["In this cell, as last relaxed in r²SCAN+rVV10 by our DFT code, boron has only two neighbours within 2 Å at 1 of 7 sites. The learned potential's fast quench often leaves such atoms, which a real glass needn't have. In r²SCAN+rVV10, cells with them typically have a harmonic mode at 1,800 to 2,100 cm⁻¹, which cells without them lack."]}, "run_times": ["r²SCAN+rVV10 relaxation, perturbation theory with a field and Allen–Feldman sums in our DFT code (101 atoms): 382 s on 16 vCPUs (AMD EPYC)."]}